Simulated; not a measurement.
{"formula": "CaLa2B10O19", "space_group": "C2", "property": "refractive index and optical absorption", "method": {"name": "r²SCAN by independent particles, moved to HSE06's gap, without excitons, local fields, phonons or spin–orbit coupling", "program": "dft", "known_error": "In our tests on 54 crystals with direct gaps over 1.2 eV, it missed the refractive index measured below the gap by 3% on average, while Abbe numbers were about a quarter too high, and absorption near the edge was often only half the measured."}, "notes": ["r²SCAN misplaces the f levels of La, so the transitions from or to them are unreliable.", "The onsets share the error of HSE06's gap. In our tests on 19 crystals other than halides to which it gave over 6 eV, HSE06 missed the measured gap, mostly an edge of absorption, by 0.65 eV on average, and was usually too narrow.", "The remaining notes are on the crystal's structure and ground state.", "The gap in r²SCAN is typically 20 to 30% too narrow, by our tests."], "values": {"refractive_index_at_long_wavelengths": 1.65, "electronic_permittivity": 2.72, "refractive_index_at_589_nm": 1.66, "refractive_index_at_589_nm_by_polarisation": {"along b": 1.64, "at 40° from a": 1.65, "at 41° from c": 1.69}, "birefringence_at_long_wavelengths": 0.046, "birefringence_at_589_nm": 0.048, "abbe_number": 86, "onset_of_direct_absorption_at_1_per_μm_eV": 7.65, "onset_above_band_gap_eV": 0.07, "onset_of_direct_absorption_at_10_per_μm_eV": 7.81, "direct_absorption_at_589_nm_per_μm": 0, "efficiency_of_an_ideal_solar_cell_0.5_μm_thick_by_direct_absorption_percent": 0.0}, "structure": {"cell": {"a": 11.047, "b": 6.572, "c": 9.117, "beta": 91.44}, "sites": [["Ca", "2a", 0, -0.0036, 0], ["La", "4c", 0.1626, 0.184, 0.6417], ["B", "4c", 0.0383, 0.5083, 0.3383], ["B", "4c", 0.0663, 0.877, 0.3735], ["B", "4c", 0.1152, 0.7452, 0.7705], ["B", "4c", 0.1726, 0.1973, 0.2916], ["B", "4c", 0.2324, 0.2059, 0.0284], ["O", "2b", 0, 0.9502, 0.5], ["O", "4c", 0.0164, 0.8937, 0.7539], ["O", "4c", 0.0707, 0.3087, 0.3659], ["O", "4c", 0.0728, 0.5389, 0.723], ["O", "4c", 0.1104, 0.6628, 0.3871], ["O", "4c", 0.1451, 0.1837, 0.1354], ["O", "4c", 0.1488, 0.7397, 0.9273], ["O", "4c", 0.1772, 0.997, 0.363], ["O", "4c", 0.1944, 0.1854, 0.8885], ["O", "4c", 0.2165, 0.8092, 0.6809]], "relaxed_in": "r²SCAN", "starting_structure": "a measured one from the Crystallography Open Database"}, "ground_state": {"method": "r²SCAN", "program": "dft", "energy_above_hull_meV_per_atom": 0, "magnetic_order": "none"}, "notes_on_the_results": {"notes": ["Every transition is moved up by 2.23 eV, which makes the least direct gap 7.62 eV, as in HSE06. The band gap in HSE06 is 7.58 eV, and without phonons nothing is absorbed between the two.", "The transition across r²SCAN's least direct gap, at Γ, is forbidden or nearly so: its Kane energy 2|p|²/m is under 0.01 eV. The first transition at that point whose mean Kane energy is 1 eV or more lies 2.07 eV higher.", "The polarisations' onsets lie close together: their spread, from where one reaches 1 per μm to where all do, is 0.03 eV.", "Up to 15 eV, the mean ε₂, smoothed, has peaks of 0.73 at 8.0 eV and 2.9 at 12.1 eV."]}, "run_times": {"this_property": ["HSE06 single point with band energies (32 atoms, 18 k-points, bands at 5 k-points): 2.5 min on 16 vCPUs (Intel Xeon).", "r²SCAN single point with independent-particle optics, 2 runs (32 atoms, 63 k-points): 28 s (1 k-point for the optics, 83 empty bands) and 2.8 min (109 empty bands) on 16 vCPUs (AMD EPYC).", "Together these used 93 vCPU-minutes."]}}